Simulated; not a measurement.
{"formula": "La2O2Te", "space_group": "I4/mmm", "property": "core-level binding energy in X-ray photoemission", "of": {"line": "O 1s"}, "method": {"name": "HSE06 without the valence electrons' spin–orbit coupling, with a core electron taken out of one atom in a supercell of 45 atoms, and the valence electrons relaxed (ΔSCF)", "program": "dft", "known_error": "In our tests without moments, this calculation in HSE06 missed 25 measured lines of B to Ti by 0.45 eV on average, mostly on the low side."}, "notes": ["The hole leaves the supercell charged. The DFT code adds 0.34 eV for its periodic images, with the electrons' permittivity of 5.6 to 6.5 that it gives in r²SCAN.", "Counted from the valence band's top, an energy tells as much of that top as of the atom's charge, and a spectrum that is counted from the Fermi level would lie higher.", "If the valence band's top is mainly of the p states of Te, spin–orbit coupling would raise it, and the energy with it, by tenths of an eV.", "The energies are the calculation's own, with no measured line to set their scale. In the supercell, the DFT code's search for a lower state of the electrons was off. Satellites, vibrations and surfaces are left out.", "The remaining notes are on the crystal's structure and ground state.", "The gap in r²SCAN is typically 20 to 30% too narrow, by our tests.", "With spin–orbit coupling a gap in r²SCAN is usually too narrow, so it needn't be nearer the real one than the gap without."], "structure": {"cell": {"a": 4.131, "c": 13.159}, "sites": [["La", "4e", 0, 0, 0.3409], ["O", "4d", 0, 0.5, 0.25], ["Te", "2a", 0, 0, 0]], "relaxed_in": "r²SCAN", "starting_structure": "a measured one from the Crystallography Open Database"}, "values": {"binding_energy_from_the_valence_band_top_eV": 528.04, "counted_from": "the valence band's top"}, "ground_state": {"method": "r²SCAN", "program": "dft", "energy_above_hull_meV_per_atom": 0, "magnetic_order": "none"}, "notes_on_the_results": {"notes": ["The same calculation in plain r²SCAN gives 528.99 eV. Part of that difference is the core's own, and alike in all of the element's crystals."]}, "run_times": {"this_property": ["HSE06 single point (5 atoms, 36 k-points): 5 s on 16 vCPUs (AMD EPYC).", "r²SCAN DFPT permittivity and Born charges with their ground state (5 atoms, 147 k-points, 147-point k-mesh for the density and further k-points of its own for the field's response): 16 s on 4 vCPUs (AMD EPYC).", "pydefect, image-charge correction: 2 s on 4 vCPUs (Intel Xeon).", "HSE06 ΔSCF core-level binding energy from a ground state and a spin-polarised core-hole run (45 atoms, 4 k-points): 34 min on 16 vCPUs (AMD EPYC).", "r²SCAN single point (5 atoms, 36 k-points): 3 s on 4 vCPUs (AMD EPYC).", "r²SCAN ΔSCF core-level binding energy from a ground state and a spin-polarised core-hole run (45 atoms, 4 k-points): 51 s on 16 vCPUs (AMD EPYC).", "Together these used 9.5 vCPU-hours."]}}